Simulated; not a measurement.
{"material": "amorphous Si₅₄Ca₃₅La₁₁ oxynitride with 17% N", "family": "silicate glasses and oxynitrides", "design": {"base": "Si", "second": "La", "second_percent": 11, "third": "Ca", "third_percent": 35, "fourth": null, "fourth_percent": 0, "nitrogen": 17}, "nominal_atomic_percent": {"Ca": 14.17, "La": 4.45, "N": 10.12, "O": 49.4, "Si": 21.86}, "method": "One cell of this glass, which learned potentials quenched from the melt and DFT then relaxed. One cell's values scatter about the glass's. Springs kept the hot anions from pairing. So fast a quench leaves more disorder than a real glass has, and the composition may really crystallise or unmix. VASP then calculated the cells in r²SCAN+rVV10 at one k-point, without spin. A cell counts as relaxed if no force is over 0.15 eV/Å. A learned potential proposes how the ions follow a strain or a field, and directions in which it slides are pinned. That can leave one cell's modulus a fifth too high. The moduli are Voigt's averages, an upper bound. Neighbours are counted within 1.32 times the cation's usual distance to its three nearest anions, and their means are over the cations. The mean bond length averages each kind of bond's median. The formation energy is from the elements' crystals and molecules, whose runs had their own cutoff and k-meshes, with no correction. The electrons' responses are plain r²SCAN's. The spectrum is of independent electrons on a finer mesh, with the empty bands raised by HSE06's shift. Tauc's line is fitted where α is 30,000 to 200,000 per cm, and no gap is given where it ends well below the cells' lowest transitions. The index is at 633 nm, from ε∞ in a finite field, with that spectrum's dispersion.", "check_against_measurements": {"summary": "Against measurements on dense films and bulk glasses of oxides and oxynitrides, this method's mean error, and its root-mean-square error in a change, were: density 1% low and 5% (45 cases); Young's modulus 18% low and 21% (29 cases); index 1% high and 3% (34 cases); dielectric constant κ 3% low and 37% (76 cases); Tauc gap 13% low and 23% (31 cases, and 1 with no value). Over amorphous materials of all sorts, they were 1% high and 2% for 50 bond lengths, and 1% high and 13% for 53 coordination numbers. No formation energy or thermal conductivity was compared.", "properties": {"density": {"bar": "met", "least_change_taken_as_resolved": "12%"}, "Young's modulus": {"bar": "missed, with an error in a change of 21% (23% among films), against a bar of 11% and 64% for predicting no change", "least_change_taken_as_resolved": "26%"}, "refractive index": {"bar": "missed, with an error in a change of 4.1% among films, against a bar of 3.5% and 19% for predicting no change", "least_change_taken_as_resolved": "7%"}, "dielectric constant κ": {"bar": "missed, with an error in a change of 37% (45% among films), against a bar of 15% and 90% for predicting no change", "least_change_taken_as_resolved": "45%"}, "Tauc gap": {"bar": "missed, with an error in a change of 23%, against a bar of 9% and 39% for predicting no change", "least_change_taken_as_resolved": "26%"}, "mean bond length": {"bar": "missed, with an error in a change of 2.7% among films, against a bar of 2% and 22% for predicting no change", "least_change_taken_as_resolved": "4%"}, "mean coordination number": {"bar": "missed, with an error in a change of 13% (15% among films), against a bar of 10% and 69% for predicting no change", "least_change_taken_as_resolved": "17%"}}}, "atoms_in_the_cell": {"Ca": 14, "La": 4, "N": 10, "O": 49, "Si": 22}, "density_g_per_cm3": 3.297, "youngs_modulus_gpa": 91.143, "mean_coordination": 5.05, "mean_bond_length_angstrom": 2.102, "formation_energy_ev_per_atom": -2.895, "static_dielectric_constant": 9.744, "refractive_index": 1.748, "tauc_gap_ev": 5.77, "bulk_modulus_gpa": 74.897, "shear_modulus_gpa": 35.131, "electronic_dielectric_constant": 2.997, "hse06_gap_between_levels_at_gamma_ev": 4.93, "failures": [], "structure_from_the_learned_potential": {"cubic_cell_side_angstrom": 11.041, "positions_angstrom": {"Ca": [[4.103, 8.473, 3.408], [6.514, 10.013, 5.044], [9.369, 5.799, 8.033], [0.987, 3.945, 5.88], [6.062, 10.564, 0.778], [5.375, 3.831, 7.701], [0.883, 0.103, 1.297], [3.583, 1.641, 10.647], [11.036, 0.096, 6.723], [4.729, 9.162, 8.064], [6.968, 3.686, 0.089], [1.553, 4.5, 0.902], [2.639, 7.986, 0.373], [4.359, 4.616, 2.907]], "La": [[8.664, 1.425, 2.986], [1.667, 6.914, 8.143], [10.074, 4.656, 3.116], [9.047, 7.538, 0.627]], "N": [[0.299, 9.712, 8.541], [5.275, 4.957, 9.69], [7.261, 5.797, 5.31], [6.395, 10.928, 7.448], [1.214, 2.245, 7.733], [8.591, 10.298, 9.457], [9.604, 3.106, 9.004], [4.208, 1.919, 8.141], [4.758, 6.281, 1.088], [6.869, 2.242, 8.983]], "O": [[8.231, 3.468, 4.172], [0.58, 3.314, 10.303], [10.783, 7.233, 6.833], [2.779, 1.533, 5.796], [10.261, 1.136, 10.795], [5.72, 7.639, 9.919], [8.985, 9.554, 7.225], [10.687, 0.095, 3.105], [5.179, 0.122, 9.833], [4.956, 5.779, 6.562], [6.13, 8.183, 6.516], [2.031, 3.964, 3.271], [3.79, 6.416, 4.269], [2.204, 1.148, 3.356], [0.26, 6.413, 1.658], [4.129, 10.569, 4.463], [2.477, 5.382, 6.441], [7.029, 6.195, 7.985], [6.985, 8.303, 0.995], [2.026, 11.008, 10.441], [6.512, 0.657, 3.203], [2.496, 10.889, 7.763], [9.659, 7.672, 9.307], [6.49, 8.01, 3.788], [9.259, 3.453, 0.814], [6.178, 3.133, 2.146], [2.723, 8.771, 9.295], [10.243, 8.569, 2.744], [7.745, 5.824, 10.41], [4.518, 8.908, 1.066], [0.689, 2.442, 1.682], [8.602, 10.378, 4.228], [7.849, 3.611, 6.901], [0.334, 6.849, 4.24], [3.647, 3.867, 0.572], [0.401, 4.83, 8.11], [8.108, 0.416, 0.899], [1.866, 8.418, 2.467], [8.929, 7.718, 4.918], [8.85, 1.102, 7.358], [4.501, 2.191, 3.944], [4.591, 1.09, 1.484], [3.262, 7.804, 6.608], [2.664, 5.947, 10.373], [0.038, 2.647, 4.225], [8.405, 6.249, 2.808], [10.925, 9.312, 5.101], [10.157, 9.717, 0.428], [9.807, 4.861, 5.618]], "Si": [[1.814, 10.133, 9.099], [8.272, 2.482, 8.099], [10.042, 9.854, 3.786], [5.673, 1.026, 8.568], [3.466, 0.977, 4.419], [9.777, 9.179, 8.714], [10.473, 7.716, 5.373], [6.361, 6.626, 6.519], [2.739, 1.472, 7.452], [6.424, 6.173, 9.536], [9.212, 10.9, 10.914], [8.009, 10.751, 7.877], [5.533, 7.708, 0.609], [10.082, 2.743, 10.671], [7.69, 6.997, 4.074], [4.113, 5.267, 10.882], [3.572, 6.4, 5.851], [0.542, 7.588, 2.769], [5.466, 1.771, 2.647], [8.259, 4.386, 5.49], [1.285, 2.507, 3.177], [0.322, 3.318, 8.647]]}}, "structure_relaxed_by_dft": {"cubic_cell_side_angstrom": 11.023, "positions_angstrom": {"Ca": [[4.084, 8.46, 3.422], [6.497, 10.005, 5.025], [9.353, 5.793, 8.01], [0.975, 3.942, 5.865], [6.038, 10.554, 0.8], [5.385, 3.822, 7.689], [0.886, 0.077, 1.291], [3.569, 1.652, 10.63], [0.011, 0.115, 6.68], [4.714, 9.164, 8.047], [6.957, 3.671, 0.093], [1.563, 4.481, 0.91], [2.666, 7.953, 0.377], [4.352, 4.613, 2.891]], "La": [[8.639, 1.423, 2.971], [1.663, 6.913, 8.131], [10.056, 4.656, 3.101], [9.036, 7.526, 0.618]], "N": [[0.309, 9.721, 8.495], [5.279, 4.939, 9.67], [7.241, 5.79, 5.3], [6.382, 10.923, 7.432], [1.208, 2.233, 7.731], [8.589, 10.276, 9.426], [9.589, 3.097, 9.015], [4.204, 1.934, 8.146], [4.738, 6.272, 1.076], [6.856, 2.244, 8.977]], "O": [[8.205, 3.454, 4.168], [0.593, 3.312, 10.298], [10.759, 7.213, 6.821], [2.762, 1.536, 5.796], [10.257, 1.124, 10.783], [5.711, 7.624, 9.911], [8.982, 9.536, 7.196], [10.665, 0.104, 3.092], [5.172, 0.117, 9.824], [4.944, 5.776, 6.569], [6.12, 8.18, 6.509], [2.008, 3.95, 3.277], [3.788, 6.392, 4.26], [2.19, 1.131, 3.359], [0.265, 6.398, 1.635], [4.122, 10.549, 4.475], [2.473, 5.363, 6.443], [7.026, 6.189, 7.975], [6.987, 8.305, 0.994], [2.02, 11.009, 10.416], [6.486, 0.641, 3.181], [2.527, 10.869, 7.755], [9.681, 7.658, 9.285], [6.466, 7.999, 3.782], [9.248, 3.442, 0.847], [6.165, 3.122, 2.139], [2.719, 8.755, 9.3], [10.229, 8.551, 2.732], [7.745, 5.815, 10.402], [4.516, 8.895, 1.092], [0.691, 2.421, 1.667], [8.585, 10.366, 4.22], [7.852, 3.621, 6.904], [0.341, 6.828, 4.227], [3.648, 3.858, 0.577], [0.392, 4.823, 8.1], [8.072, 0.463, 0.861], [1.871, 8.406, 2.458], [8.915, 7.709, 4.9], [8.838, 1.11, 7.339], [4.487, 2.19, 3.949], [4.547, 1.09, 1.491], [3.248, 7.798, 6.585], [2.654, 5.919, 10.334], [0.01, 2.625, 4.22], [8.388, 6.235, 2.799], [10.921, 9.293, 5.082], [10.122, 9.697, 0.431], [9.792, 4.866, 5.594]], "Si": [[1.817, 10.122, 9.081], [8.262, 2.484, 8.1], [10.025, 9.838, 3.773], [5.666, 1.027, 8.559], [3.449, 0.973, 4.422], [9.777, 9.166, 8.682], [10.458, 7.698, 5.36], [6.352, 6.62, 6.513], [2.74, 1.478, 7.453], [6.421, 6.162, 9.524], [9.185, 10.883, 10.886], [7.996, 10.729, 7.853], [5.533, 7.698, 0.624], [10.08, 2.732, 10.681], [7.67, 6.986, 4.066], [4.109, 5.252, 10.851], [3.564, 6.382, 5.843], [0.545, 7.57, 2.754], [5.44, 1.768, 2.643], [8.241, 4.384, 5.478], [1.264, 2.486, 3.174], [0.319, 3.311, 8.643]]}}, "run_times": ["melt and quench on the learned potential PET-MAD-S 1.6 (with VASP's single points, to correct its pressure), 6 runs (99 to 103 atoms): 5,817 to 8,461 s each on 4 vCPUs (AMD EPYC).", "r²SCAN+rVV10 relaxation in VASP, 6 runs (99 to 103 atoms): 422 to 1,008 s each on 16 vCPUs (AMD EPYC, Intel Xeon).", "r²SCAN response to a field in VASP, 4 runs (99 to 103 atoms): 1,550 to 8,578 s each on 16 vCPUs (AMD EPYC).", "r²SCAN+rVV10 force constants in VASP, 4 runs (99 to 103 atoms): 623 to 861 s each on 16 vCPUs (AMD EPYC).", "r²SCAN+rVV10 elastic constants in VASP, 6 runs (99 to 103 atoms): 791 to 1,495 s each on 16 vCPUs (AMD EPYC).", "HSE06 levels in VASP, 4 runs (99 to 103 atoms): 143 to 233 s each on 16 vCPUs (AMD EPYC).", "r²SCAN optical spectrum in VASP, 4 runs (99 to 103 atoms): 677 to 1,154 s each on 16 vCPUs (AMD EPYC)."]}